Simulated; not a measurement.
{"film": "amorphous In–Ga oxide (In:Ga = 2:1)", "defect": "an oxygen vacancy", "method": "Plane-wave PAW DFT in VASP 6.6.1, with the potentials In_d, Ga_d_GW, Zn, O and H, at 450 eV, in a periodic amorphous cell of about 72 metal atoms, made self-consistent at the one k-point (¼, ¼, ¼). Each run begins with a rough one in PBEsol, which in a charged cell gives a BRMIX warning, as it starts from neutral atoms. Every run is a single point at a structure that r²SCAN relaxed in our DFT code, in a cell that a learned potential had quenched. A defect's structure is a minimum from a search about one site. It needn't be the lowest there, nor its charge the stable one. The cell has one defect for about 100 O, and a uniform background cancels any charge. Its O are matched to the perfect film's by the least movement, which also names any vacant site, and a distance from the defect is from the nearest of that site and its H. The O K edge is the absorption of X-rays by one O's 1s electron, in the dipole approximation, as the mean of three polarisations. The cell is made self-consistent, without spin, with a whole 1s electron or half of one taken from that O and from the cell, in the meta-GGA r²SCAN or LAK. With that density held, the empty levels are found at four special k-points. A line's energy is its level, plus the cost in total energy of the whole hole in the same functional, plus one constant for each method, which puts crystalline ZnO's highest peak at 537.6 eV, the median of seven published spectra, which span 1.1 eV. Lines are Gaussians, 1 eV wide at half height, and there are no vibrations or excitations of a second electron. Everything is for 528 to 548 eV. The edge is where the cross-section first reaches 0.25 Mb, the mean energy is weighted by it, and a peak is a maximum that stands out by 3% of the highest. An initial-state shift is the depth of r²SCAN's 1s level with no hole, less the mean in the perfect cell. For that, the levels of the half of the atoms that lie furthest from the defect are aligned with the perfect cell's. The O is the hydroxyl's, or at a vacancy the one within 4 Å whose level the vacancy changes most, up or down. It's compared with the O at the same site of the perfect film. A film's spectrum would be the mean over all its O. The initial-state shifts aren't corrected for the charged defect's periodic images or background. In, Ga and Zn count as bonded to O within 2.65, 2.35 and 2.5 Å, and to H within 2.45, 2.2 and 2.25, and H to O within 1.3.", "film's_making": "The film is modelled by 8 cubic, periodic and stoichiometric cells of 180 atoms, with no surface and no hydrogen of their own. A learned potential cooled each from a melt, at 10 K/ps from 1,900 to 700 K, at no pressure. r²SCAN relaxed the cells to zero pressure, though a cube keeps a shear stress of about 1 GPa, and aged them: it put a vacancy (neutral, and +2) or a proton at each O, or a hydride beside each metal atom, relaxed, undid that and relaxed again, and kept any form that was over 0.04 eV lower with no O–O or metal–metal bond. A wider search can still find lower ones. A sputtered or ALD film isn't made so, and its structure may differ.", "known_errors": "At three sites in r²SCAN with a whole hole, a 3×3×3 mesh in place of the four k-points changed the cross-section by 1% on average, and moved the edge and peaks by at most 0.1 eV, though a faint peak can come or go. No larger cell was tried, and no second code has repeated a spectrum.", "lab_check": "Six measured peaks of crystalline β-Ga₂O₃, In₂O₃ and Mg(OH)₂ were compared with our nearest ones. On the scale that we had fixed beforehand, from the highest peaks of ZnO and MgO, r²SCAN's with a whole hole were 1.0 eV off on average, or 30% of the peaks' spacing, which misses our bar of 15%. That matched different peaks of MgO, so after seeing the spectra we set the scale here on ZnO alone. On it the miss is 0.5 eV (15%) with a whole hole in either functional, which is no fresh test. Half a hole does as well on the oxides, but gives no separate first peak in the hydroxide. The heights weren't checked, and we found no measured spectrum of a film like these or of a defect.", "series": "O K edges: oxygen vacancies in amorphous In–Ga oxide (In:Ga = 2:1)", "cell": {"name": "cell 7, site 147", "atoms_with_no_defect": "In48 Ga24 O108", "side_Å": 13.21, "film's_density_g/cm³": 6.44}, "charge": "+2", "metals_about_the_vacant_site_in_the_perfect_film": "In3Ga", "atoms_within_4_Å_of_the_defect_or_described_below,_by_their_numbers_in_this_cell,_xyz_in_Å": "the vacant site: 0.00 0.00 0.00; O 116: 0.25 1.23 -0.86; Ga 55: -1.33 1.15 0.11; In 12: 0.34 -0.58 -1.96; O 146: -1.35 0.10 1.61; In 36: 0.19 -1.41 1.59; O 80: 0.32 -2.30 -0.33; O 133: 1.71 0.11 1.73; O 143: -1.91 -0.58 -1.56; In 10: 2.24 1.27 0.00; O 78: 2.41 -0.22 -1.57; O 120: -0.77 2.73 0.98; O 99: -2.62 1.87 -1.04; O 176: 0.06 0.85 -3.56; O 148: 2.16 -2.53 1.62; Ga 57: -3.09 -1.99 -1.08; Ga 53: 1.84 -3.44 -0.09; O 84: -2.83 -2.61 0.71; O 131: -1.10 -2.09 3.13; Ga 63: -3.06 0.67 -2.38; In 6: 0.72 2.68 -2.86", "about_this_form": ["A wider search in r²SCAN has since found a lower form at this site and charge.", "The film doesn't go back once this defect is undone, so its changes include a lasting rearrangement."], "O": "atom 84", "is": "the most changed O within 4 Å", "neighbours_(and_how_many_O_each_metal_has)": "Ga at 1.91 Å (5 O), In at 2.04 Å (5 O), In at 2.07 Å (5 O)", "from_the_defect_Å": 3.92, "in_the_perfect_film": "Ga at 1.91 Å (5 O), In at 2.06 Å (6 O), In at 2.14 Å (6 O)", "moved_from_there_Å": 0.14, "initial-state_shift_in_r²SCAN_eV": -0.18, "of_which_the_change_from_the_perfect_film_eV": 0.53, "absorption_in_the_perfect_film": {"cross-section_in_Mb_at_every_0.5_eV_from_528_eV": {"r²SCAN, whole hole": "0.00 0.00 0.00 0.00 0.01 0.03 0.08 0.17 0.33 0.52 0.76 1.00 1.03 0.79 0.68 0.75 0.74 0.66 0.59 0.57 0.62 0.69 0.68 0.66 0.69 0.67 0.58 0.49 0.45 0.43 0.40 0.38 0.36 0.35 0.34 0.32 0.28 0.27 0.28 0.31 0.34", "r²SCAN, half a hole": "0.00 0.00 0.00 0.01 0.03 0.06 0.11 0.20 0.30 0.46 0.73 0.95 0.98 0.82 0.79 0.88 0.89 0.81 0.68 0.64 0.73 0.79 0.78 0.84 0.92 0.87 0.74 0.64 0.58 0.54 0.52 0.49 0.46 0.43 0.40 0.35 0.32 0.32 0.33 0.37 0.38", "LAK, whole hole": "0.00 0.00 0.00 0.00 0.01 0.03 0.08 0.18 0.33 0.51 0.76 1.01 1.03 0.81 0.71 0.74 0.69 0.61 0.54 0.54 0.59 0.65 0.64 0.62 0.65 0.65 0.57 0.49 0.45 0.43 0.40 0.38 0.36 0.35 0.33 0.31 0.27 0.27 0.28 0.31 0.33"}, "peaks_in_eV_(and_Mb)": {"r²SCAN, whole hole": "533.8 (1.06), 535.7 (0.76), 538.6 (0.70), 540.2 (0.70)", "r²SCAN, half a hole": "533.8 (1.00), 535.8 (0.90), 540.1 (0.93)", "LAK, whole hole": "533.8 (1.06), 538.6 (0.65), 540.2 (0.66)"}, "edge_eV": {"r²SCAN, whole hole": 531.78, "r²SCAN, half a hole": 531.78, "LAK, whole hole": 531.76}, "mean_energy_eV": {"r²SCAN, whole hole": 538.45, "r²SCAN, half a hole": 538.73, "LAK, whole hole": 538.43}}, "absorption_with_the_defect": {"cross-section_in_Mb_at_every_0.5_eV_from_528_eV": {"r²SCAN, whole hole": "0.00 0.00 0.00 0.00 0.01 0.03 0.09 0.20 0.36 0.56 0.70 0.84 0.99 0.90 0.65 0.59 0.65 0.68 0.77 0.75 0.65 0.61 0.63 0.66 0.67 0.61 0.54 0.49 0.42 0.34 0.33 0.39 0.45 0.45 0.37 0.30 0.28 0.31 0.34 0.35 0.36", "r²SCAN, half a hole": "0.00 0.00 0.00 0.01 0.02 0.06 0.12 0.22 0.36 0.51 0.67 0.84 0.95 0.86 0.70 0.77 0.80 0.80 0.86 0.80 0.75 0.75 0.78 0.84 0.82 0.78 0.76 0.66 0.52 0.42 0.42 0.51 0.56 0.50 0.40 0.34 0.34 0.37 0.39 0.40 0.42", "LAK, whole hole": "0.00 0.00 0.00 0.00 0.01 0.04 0.10 0.21 0.38 0.56 0.69 0.85 0.98 0.87 0.62 0.58 0.64 0.70 0.76 0.71 0.61 0.57 0.59 0.60 0.62 0.58 0.52 0.48 0.42 0.34 0.33 0.39 0.44 0.43 0.36 0.29 0.28 0.31 0.34 0.35 0.36"}, "peaks_in_eV_(and_Mb)": {"r²SCAN, whole hole": "534.1 (1.00), 537.2 (0.78), 539.8 (0.68), 544.2 (0.46)", "r²SCAN, half a hole": "534.1 (0.95), 537.0 (0.86), 539.6 (0.84), 544.0 (0.56)", "LAK, whole hole": "534.0 (0.98), 537.0 (0.76), 539.9 (0.62), 544.2 (0.45)"}, "edge_eV": {"r²SCAN, whole hole": 531.68, "r²SCAN, half a hole": 531.6, "LAK, whole hole": 531.63}, "mean_energy_eV": {"r²SCAN, whole hole": 538.55, "r²SCAN, half a hole": 538.8, "LAK, whole hole": 538.51}}, "change_from_the_perfect_film_eV": {"edge": {"r²SCAN, whole hole": -0.1, "r²SCAN, half a hole": -0.18, "LAK, whole hole": -0.13}, "mean energy": {"r²SCAN, whole hole": 0.09, "r²SCAN, half a hole": 0.07, "LAK, whole hole": 0.08}}, "run_times": ["r²SCAN ground state, with core levels and field gradients, in VASP, 2 runs (179 to 180 atoms): 745 to 828 s each on 16 vCPUs (AMD EPYC).", "r²SCAN single point with a core hole, and its absorption at that density, in VASP, 2 runs (179 to 180 atoms): 1,850 to 3,032 s each on 16 vCPUs (Intel Xeon).", "r²SCAN single point with half a core hole, and its absorption at that density, in VASP, 2 runs (179 to 180 atoms): 1,864 to 3,447 s each on 16 vCPUs (Intel Xeon).", "LAK single point with a core hole, and its absorption at that density, in VASP, 2 runs (179 to 180 atoms): 1,325 to 2,887 s each on 16 vCPUs (AMD EPYC, Intel Xeon).", "LAK ground state, with core levels and field gradients, in VASP, 2 runs (179 to 180 atoms): 588 to 754 s each on 16 vCPUs (AMD EPYC)."]}